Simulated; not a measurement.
{"formula": "KBr", "space_group": "Fm-3m", "property": "lattice thermal conductivity", "of": {"temperature_K": 600}, "method": {"name": "the phonons' Boltzmann equation with three-phonon, four-phonon and isotope scattering, and wave-like tunnelling between branches, on forces from r²SCAN+rVV10", "program": "The DFT code, phono3py 4.13 and FourPhonon 1.3, with our own scripts for the force constants", "known_error": "In our tests near 300 K, some in PBEsol, crystals that were too anharmonic for this method or had imaginary modes came out at 0.3 to 4 times the measured value."}, "notes": ["Wavevectors q are in the reciprocal axes of the conventional cell.", "The remaining notes are on the crystal's structure and ground state.", "The gap of a halide in r²SCAN+rVV10 is typically 25 to 35% too narrow, by our tests."], "caution": "Some of these results are doubtful; see the notes after them.", "structure": {"cell": {"a": 6.54}, "sites": [["K", "4a", 0, 0, 0], ["Br", "4b", 0.5, 0.5, 0.5]], "relaxed_in": "r²SCAN+rVV10", "starting_structure": "a measured one from the Crystallography Open Database"}, "values": {"conductivity_W_per_m_K": null}, "measured": ["The measured thermal conductivity of the lattice is 3.4 W/(m K), at 300 K (quoted by Toher et al., arXiv:1407.7789, 2014).", "Defects scatter too, so a real sample's value tends to lie below a perfect crystal's."], "ground_state": {"method": "r²SCAN+rVV10", "program": "dft", "energy_above_hull_meV_per_atom": 0, "magnetic_order": "none"}, "notes_on_the_results": {"notes": ["The conductivity isn't settled, since in displacements as large as thermal motion's at 600 K the cubic forces are 43.2% of the harmonic ones, and we trust force constants of the lattice at rest only up to 30%. The fitted force constants give no imaginary phonon.", "Its phonons' widths are on average 10.7% of their frequencies, where we trust this perturbation theory only up to 8%. Without four-phonon scattering, whose calculated rates are unsure once they are so high, the mean width would be 3.5%. The solution itself came to 1.49 W/(m K), as a mean over directions. That and the figures below may be far off, and count as no values. In our tests, crystals that were too anharmonic mostly came out at 0.4 to 0.9 times their measured conductivities, but CuI at 4 times. The force constants were fitted to the forces in 72 randomly displaced supercells, with Born charges found by perturbation theory with r²SCAN.", "The heat capacity is 1.18 MJ/(m³ K). In displacements as large as classical thermal motion's, the cubic forces are 43% of the harmonic ones. The strongest bonds set that figure, which says little of a loosely held atom. Over all the modes, most of which carry little heat, the phonons' widths are on average 10.7% of their frequencies, and would be 3.5% without four-phonon scattering. Four-phonon collisions make 37% of the scattering of those that carry the heat.", "Half of the heat is carried by phonons below 46 cm⁻¹, and nine tenths below 73, in a spectrum that reaches 169 and whose widest gap runs from 95 to 106. Half is carried by free paths of over 6.0 nm, in modes that hold 7.9% of the heat capacity. Half is carried by phonons that are faster than 1.9 km/s, and half by those that live longer than 3.1 ps. These medians follow whichever modes still carry the heat, so more scattering can raise them.", "By frequency, in steps of 10 cm⁻¹ from zero, the shares of the heat are 4, 10, 11, 13, 20, 17, 12, 7 and 3%, with 3% above 90. By branch, counted from the lowest at each wavevector, they are 43, 35, 19, 1, 1 and 1%.", "These are the 8 modes with the largest shares of the heat on this mesh of 9,261 wavevectors, each with its number of equivalent wavevectors, its frequency, speed and lifetime, and their joint share: branch 3 at q = (1/21, 1/21, 1/21), ×8, 12 cm⁻¹, 2.9 km/s, 52 ps, 3.0%; branch 1 at q = (2/21, 2/21, 0), ×12, 9 cm⁻¹, 1.4 km/s, 96 ps, 1.4%; branch 2 at q = (2/21, 0, 0), ×6, 6 cm⁻¹, 1.3 km/s, 140 ps, 1.1%; branch 1 at q = (2/21, 0, 0), ×6, 6 cm⁻¹, 1.3 km/s, 140 ps, 1.1%; branch 1 at q = (4/21, 2/21, 0), ×24, 14 cm⁻¹, 1.3 km/s, 51 ps, 1.1%; branch 1 at q = (5/21, 1/7, 1/21), ×48, 21 cm⁻¹, 2.0 km/s, 11 ps, 1.1%; branch 3 at q = (2/21, 2/21, 2/21), ×8, 25 cm⁻¹, 2.9 km/s, 22 ps, 0.9%; branch 2 at q = (1/7, 1/21, 1/21), ×24, 14 cm⁻¹, 2.4 km/s, 10 ps, 0.9%. The modes nearest Γ also stand for the longer waves that the mesh misses, so their shares, and those of the lowest frequencies, depend on the mesh. The four-phonon rates are sampled at random, so the lifetime and share of a mode that is scattered mostly that way can be far off.", "It would be 80% higher without four-phonon scattering, the same with one isotope of each element, and 1% lower by relaxation times, which treat every collision as resisting the flow. The rise without four-phonon scattering is more than those collisions' share suggests, partly since it rests on modes with little other scattering, which are sampled coarsely. Tunnelling between modes gives 7% of it, or 0.10 W/(m K), which is left out of the shares of the heat above. Our own correction for the longest sound waves, which phono3py's mesh samples poorly, gives 3% of the conductivity. In grains of 100 nm, whose walls scatter every phonon, it is 1.32 W/(m K), or 89% as much. Of the heat in those grains, tunnelling aside, half is carried below 48 cm⁻¹ and nine tenths below 75, and the lowest three branches carry 97%. Tunnelling isn't calculated again for the mean values without four-phonon scattering, with one isotope of each element and in grains, but is held at 0.10 W/(m K).", "By the fitted force constants, the lowest optical mode at Γ is 125 cm⁻¹, with 67% of its kinetic energy on K and 33% on Br; and the lowest mode of the waves that double the cell, at X, is 40 cm⁻¹, moving the atoms mostly across the wavevector, with 71% of its kinetic energy on Br and 29% on K.", "At 600 K its phonons are strongly damped. Heat then also shifts their frequencies, which is left out, and can change the value by a third or more.", "A separate calculation of its harmonic spectrum, by frozen waves, found no imaginary mode at its own wavevectors.", "The remaining notes are on the crystal's structure and ground state.", "Learned potentials relaxed some other structures of this formula and put them higher, and DFT didn't calculate them, so one may still be lower."]}, "run_times": {"this_property": ["Drawing of randomly displaced supercells: 2 s on 4 vCPUs (Intel Xeon).", "r²SCAN+rVV10 single point, 60 runs: from 5 s (18 atoms, 3 k-points) to 19 s (28 atoms, 6 k-points) on 4 vCPUs (AMD EPYC), summing to 12 min.", "r²SCAN+rVV10 single point, 16 runs: from 7 s (28 atoms, 2×2×2 k-mesh) to 13 s (32 atoms, 6 k-points) on 16 vCPUs (AMD EPYC), summing to 2.7 min.", "r²SCAN DFPT permittivity and Born charges with their ground state (2 atoms, 5×5×5 k-mesh, further k-points of its own for the field's response): 7 s on 4 vCPUs (AMD EPYC).", "phono3py and FourPhonon, phonon Boltzmann transport with three-phonon scattering and randomly sampled four-phonon processes, after a fit of force constants to given forces (2 atoms, 9,261 three-phonon q-points): 2.6 min on 16 vCPUs (AMD EPYC).", "Together these used 2.2 vCPU-hours."]}}